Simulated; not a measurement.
{"formula": "Ba3Cr2NbO9", "space_group": "P-3m1", "property": "altermagnetism and spin splitting", "method": {"name": "r²SCAN+U (U = 1 eV on Cr)", "program": "dft", "known_error": "Its classing of a given order agreed with a second analysis for all 137 antiferromagnets in our tests, so it is as sure as the calculated order and structure."}, "notes": ["These values belong to the calculated collinear order, which may well not be the real one, and another order would have others.", "The remaining notes are on the crystal's structure and ground state.", "r²SCAN+U can choose the wrong magnetic order, or give one to a crystal that really has none."], "caution": "The crystal's structure or ground state is in some doubt; see the notes after the results.", "values": {"is_altermagnet": false, "largest_spin_moment_within_a_sphere_μB": 2.1}, "structure": {"cell": {"a": 5.645, "c": 6.922}, "sites": [["Ba", "1a", 0, 0, 0], ["Ba", "2d", "1/3", "2/3", 0.3263], ["Cr", "2d", "1/3", "2/3", 0.8421], ["Nb", "1b", 0, 0, 0.5], ["O", "3e", 0.5, 0, 0], ["O", "6i", 0.1671, 0.8329, 0.6671]], "relaxed_in": "r²SCAN+U (U = 1 eV on Cr)", "starting_structure": "a calculated one from the Alexandria database"}, "ground_state": {"method": "r²SCAN+U", "program": "dft", "energy_above_hull_meV_per_atom": 46, "magnetic_order": "antiferromagnetic", "kind_of_order_is_decided_in_this_method": false}, "notes_on_the_results": {"notes": ["In the calculated order, spins are opposed in 1/3 of the Cr–Cr pairs at 3.92 Å and in 2/3 at 5.64 Å. The real crystal's pattern can be another.", "It isn't an altermagnet, since a translation takes one spin's atoms to the other's, which makes the two spins' bands the same at every k-point. None of the orders that were searched is one.", "The remaining notes are on the crystal's structure and ground state.", "The magnetic order is undecided, since the states that were compared may fill their orbitals differently.", "In its magnetic order, a distortion strains the crystal by up to 0.9% and shifts atoms by up to 0.03 Å, which is averaged out in the structure that is given.", "The ground state's Fermi level lies about 0.3 eV below a gap of about 1.4 eV, with 2 holes between them for every 30 atoms.", "The crystal comes out as a metal with its U, which suits insulators: a U favours moments, and an order of charges or orbitals that would open a gap can be missed."]}}